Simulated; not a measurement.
{"material": "amorphous SiO₂/largely crystalline HfO₂ with an oxide layer of 75% Ge and 25% Gd", "family": "dipole layers between amorphous silica and largely crystalline hafnia", "design": {"dopant": "Gd", "codopant": "Ge", "share": 75}, "added_cations_1e14_per_cm2": {"Gd": 1.81, "Ge": 5.44}, "method": "Learned potentials made this structure. NEP89 quenched the two films, and PET-MAD relaxed them, and then, with every mass set to 25 u, melted the middle of the stack at 5000 K, held it at 3200 K for 4.5 ps, cooled it to 1400 K in 9 ps and then to 100 K, and relaxed it. r²SCAN in VASP at 420 eV (PAW, Γ point, dipole correction) then relaxed it for up to 12 steps, towards 0.12 eV/Å. Atoms tagged 0 stayed where the potentials put them, and those tagged 2 moved as one body. A threshold shift is the vacuum step of a blank, which is the same stack with a layer of HfO₂, less this stack's. The learned potential is poor for open 4f shells, so it melted Y in place of Gd, and only the DFT relaxation tells the two apart. There Gd is trivalent, with its 4f electrons held in the core, so their levels are left out of the gap. Our DFT code has no PAW file of Eu, Gd or Yb with 4f in the core, so VASP calculated these cells. The undoped ones are our DFT code's.", "check_against_measurements": "This method missed its check: for six elements, differences between mean shifts were 0.32 V off, where 0.25 was allowed and predicting no change gives 0.44. That supports a large change's direction, and not its size. The other quantities are unchecked. Measured with Gd alone, in other stacks: about −0.35 V from a cap of unknown dose, though +0.11 V without the gate's silicon overlayer (Caraveo-Frescas et al., Applied Physics Letters, 2012). No measured shift was compared for Ge.", "limits": "There is no silicon channel, gate metal or fixed charge, and the layer was put at the interface by hand. The potentials have no explicit long-range electrostatics. PET-MAD's energies favour large dipoles more than r²SCAN's do, so it probably exaggerates differences between layers. The slab's free faces can set its gap. The melt's height is fixed by an assumed volume for each oxide, which the added thickness mostly repeats.", "note": "This is one small glass. Its step scatters from glass to glass by 0.6 to 1.2 V, depending on the layer, so only the mean of many is a prediction. A state's shares are of its weight inside VASP's PAW spheres, and another division would give other shares.", "zero_of_the_shifts": "The blank only adds HfO₂ to HfO₂, which should shift nothing, yet its vacuum step lies 0.26 ± 0.05 V from that of the stack with no layer, for an unknown cause. So the zero of these shifts is unsure by about that much, and those from the blank were mostly more negative than the measured ones. This layer's mean shift is negative from the blank and positive from the stack with no layer, so the calculation doesn't show which way it moves a threshold.", "threshold_shift_of_all_cells_V": {"mean": -0.176, "standard_error": 0.08, "cells": 125, "mean_from_the_stack_with_no_layer": 0.092}, "r2SCAN": {"vacuum_step_hafnia_less_silica_eV": -1.728, "slab_gap_eV": 3.908, "highest_filled_state_shares": {"Si": 0.0, "O": 0.9, "Hf": 0.1, "Gd": 0.0, "Ge": 0.0}, "lowest_empty_state_shares": {"Si": 0.02, "O": 0.46, "Hf": 0.16, "Gd": 0.02, "Ge": 0.33}, "threshold_shift_V": 0.355, "largest_force_left_eV_per_angstrom": 0.151, "dopants": {"Gd": {"effective_coordination_number": 4.42, "oxygen_bond_angstrom": 2.233, "share_of_its_oxygens_on_Si": 0.38, "share_of_its_oxygens_on_Hf": 0.75}, "Ge": {"effective_coordination_number": 4.02, "oxygen_bond_angstrom": 1.763, "share_of_its_oxygens_on_Si": 0.33, "share_of_its_oxygens_on_Hf": 0.57}}, "Si_O_Si_bridges": 42, "oxygens_on_one_Si": 12, "O_O_bonds": 0}, "structure_from_the_learned_potentials": {"cell_angstrom": [10.5, 10.5, 29.0], "elements": "Si Si Si O Si O Si O O O O Si Si Si Si O O Si O Si Si O O Si O Si O O Si O O Si O Si O Si Si O Si Si Si O O O O O O O O Si O O O O Si O O O O O O O O O O O O O O O O O O Hf Hf O O O O O O O O O Hf O O O O O O O O Hf O O O Hf O Hf O O Hf O Hf Hf Hf O O O Hf O O Hf Hf O O Hf O O Hf Hf O O O Hf Hf O O Hf Hf O Hf O O O O Hf Hf O O Hf O O O O O O O O Gd Ge O O O Ge Ge Ge O Ge O Gd O O O O Ge", "tags": "10111100011101110101110110100110100001000111000001010100100100000101011121111211211122212221211122121122112222222211222211212111121121211212122111111111111111111111111", "positions_angstrom": [[9.223, 9.316, 13.375], [4.583, 10.281, 6.152], [4.559, 6.137, 10.499], [1.524, 2.264, 15.959], [8.651, 6.796, 11.919], [8.272, 4.03, 10.103], [7.96, 3.932, 8.537], [3.571, 0.845, 5.394], [2.392, 4.998, 7.656], [4.491, 7.119, 17.546], [5.748, 6.87, 9.671], [5.712, 6.799, 13.039], [2.43, 1.911, 5.91], [1.588, 10.272, 10.589], [4.433, 3.091, 10.539], [7.356, 0.538, 16.778], [4.439, 0.126, 7.754], [1.693, 3.786, 11.853], [9.932, 1.533, 7.41], [9.27, 3.91, 11.343], [9.398, 1.005, 11.291], [4.512, 6.815, 11.952], [4.771, 2.489, 8.932], [6.076, 7.073, 17.368], [3.163, 6.351, 9.739], [3.667, 1.329, 8.556], [0.141, 9.803, 13.955], [2.744, 3.464, 5.482], [8.448, 7.494, 6.708], [7.094, 7.006, 12.206], [0.496, 0.872, 11.082], [3.612, 7.319, 6.439], [2.21, 7.578, 13.678], [7.721, 10.218, 5.97], [0.664, 5.128, 5.79], [2.115, 6.365, 8.487], [6.062, 6.389, 8.177], [9.008, 2.429, 11.99], [2.249, 4.91, 6.031], [8.604, 1.15, 8.264], [9.87, 1.815, 5.806], [2.815, 3.374, 10.778], [9.093, 7.317, 10.455], [1.861, 5.188, 12.636], [9.361, 3.34, 5.469], [0.924, 1.578, 5.341], [7.606, 2.42, 8.079], [9.434, 7.773, 7.986], [8.337, 8.736, 5.668], [10.233, 7.752, 9.388], [4.711, 6.505, 7.317], [5.053, 4.582, 10.59], [7.852, 10.403, 7.583], [8.782, 10.3, 12.171], [9.651, 4.77, 6.212], [9.295, 4.494, 7.785], [0.703, 6.477, 9.218], [6.132, 10.405, 5.625], [3.072, 6.178, 5.382], [9.043, 5.243, 12.24], [4.128, 8.732, 5.852], [7.008, 7.414, 7.402], [8.808, 6.131, 5.878], [6.715, 4.896, 8.167], [2.352, 7.602, 7.448], [9.453, 7.797, 12.898], [8.712, 0.802, 5.227], [0.688, 9.055, 9.863], [2.51, 1.845, 7.538], [8.783, 0.862, 9.817], [2.534, 10.377, 14.739], [0.338, 3.844, 10.98], [8.862, 1.73, 23.7], [4.348, 6.983, 19.574], [1.326, 6.88, 19.625], [3.47, 0.666, 17.356], [6.467, 5.593, 16.892], [8.831, 3.481, 21.746], [0.968, 8.919, 16.731], [3.973, 1.675, 20.106], [1.177, 8.716, 23.773], [9.92, 3.727, 17.312], [8.09, 5.139, 19.345], [9.546, 1.997, 14.807], [4.986, 5.218, 22.23], [8.865, 8.723, 23.709], [8.829, 10.47, 21.754], [10.067, 0.743, 17.475], [6.106, 3.472, 21.933], [3.616, 1.723, 23.712], [8.834, 6.98, 21.744], [4.405, 2.512, 15.198], [0.861, 6.975, 21.944], [6.701, 4.05, 18.36], [6.854, 3.051, 16.424], [10.163, 1.758, 20.154], [3.617, 8.714, 23.7], [7.575, 6.972, 23.326], [2.696, 8.247, 19.329], [10.242, 5.227, 22.231], [8.102, 9.392, 14.534], [5.482, 0.189, 14.93], [7.57, 3.476, 23.326], [3.582, 6.952, 21.752], [1.508, 4.266, 16.903], [8.588, 7.074, 19.531], [10.242, 8.722, 22.243], [3.576, 10.475, 21.755], [3.577, 3.463, 21.746], [3.615, 5.21, 23.706], [10.242, 1.724, 22.238], [1.175, 1.724, 23.768], [1.172, 5.224, 23.764], [7.573, 10.474, 23.334], [8.713, 2.157, 16.652], [10.315, 5.527, 20.114], [0.854, 3.474, 21.947], [2.326, 10.47, 23.343], [6.426, 8.72, 23.758], [0.855, 10.471, 21.96], [10.173, 10.474, 19.338], [5.329, 1.481, 16.716], [6.421, 5.223, 23.755], [5.18, 4.994, 19.813], [8.862, 5.231, 23.697], [9.811, 3.624, 19.351], [1.611, 0.305, 16.76], [1.617, 0.059, 18.904], [5.183, 2.769, 18.31], [2.325, 6.966, 23.337], [3.49, 3.573, 19.413], [4.904, 8.812, 20.206], [4.985, 1.724, 22.236], [8.101, 2.628, 18.685], [6.423, 1.729, 23.759], [10.343, 8.43, 20.067], [9.249, 7.283, 17.67], [4.993, 8.718, 22.233], [3.649, 10.334, 19.441], [6.101, 10.473, 21.949], [0.488, 4.412, 14.848], [2.326, 3.47, 23.335], [6.107, 6.968, 21.935], [3.4, 4.191, 17.462], [2.328, 9.825, 12.014], [1.141, 6.23, 17.67], [8.302, 9.425, 19.062], [2.676, 5.419, 15.398], [0.108, 6.81, 15.056], [6.633, 8.465, 16.584], [4.722, 4.641, 15.606], [1.505, 5.983, 14.209], [2.776, 0.519, 9.735], [5.669, 5.516, 13.954], [1.425, 3.472, 18.871], [6.426, 9.254, 14.888], [0.587, 2.714, 14.5], [7.049, 9.785, 17.972], [6.639, 7.37, 18.871], [0.185, 7.384, 16.672], [1.678, 2.557, 13.061], [3.917, 1.263, 13.536], [5.5, 8.156, 13.952], [2.765, 5.59, 19.822], [5.481, 10.395, 18.302], [4.812, 2.093, 11.738], [1.776, 9.231, 13.633]]}, "structure_after_r2SCAN": {"cell_angstrom": [10.5, 10.5, 29.0], "elements": "Si Si Si O Si O Si O O O O Si Si Si Si O O Si O Si Si O O Si O Si O O Si O O Si O Si O Si Si O Si Si Si O O O O O O O O Si O O O O Si O O O O O O O O O O O O O O O O O O Hf Hf O O O O O O O O O Hf O O O O O O O O Hf O O O Hf O Hf O O Hf O Hf Hf Hf O O O Hf O O Hf Hf O O Hf O O Hf Hf O O O Hf Hf O O Hf Hf O Hf O O O O Hf Hf O O Hf O O O O O O O O Gd Ge O O O Ge Ge Ge O Ge O Gd O O O O Ge", "tags": "10111100011101110101110110100110100001000111000001010100100100000101011121111211211122212221211122121122112222222211222211212111121121211212122111111111111111111111111", "positions_angstrom": [[9.455, 9.264, 13.33], [4.583, 10.281, 6.152], [4.571, 6.204, 10.502], [1.924, 2.231, 15.837], [8.749, 6.791, 11.908], [8.302, 4.009, 10.099], [7.96, 3.932, 8.537], [3.571, 0.845, 5.394], [2.392, 4.998, 7.656], [4.984, 6.998, 17.454], [5.759, 6.916, 9.655], [5.843, 6.849, 13.012], [2.43, 1.911, 5.91], [1.623, 10.231, 10.544], [4.476, 3.137, 10.49], [7.764, 0.557, 16.776], [4.439, 0.126, 7.754], [1.785, 3.782, 11.766], [9.932, 1.533, 7.41], [9.298, 3.889, 11.343], [9.457, 0.981, 11.282], [4.618, 6.901, 11.952], [4.771, 2.489, 8.932], [6.582, 7.056, 17.329], [3.164, 6.399, 9.749], [3.667, 1.329, 8.556], [0.378, 9.761, 13.887], [2.744, 3.464, 5.482], [8.448, 7.494, 6.708], [7.223, 7.136, 12.216], [0.556, 0.841, 11.078], [3.612, 7.319, 6.439], [2.495, 7.56, 13.697], [7.721, 10.218, 5.97], [0.664, 5.128, 5.79], [2.115, 6.365, 8.487], [6.062, 6.389, 8.177], [9.048, 2.402, 11.979], [2.249, 4.91, 6.031], [8.604, 1.15, 8.264], [9.87, 1.815, 5.806], [2.85, 3.372, 10.643], [9.114, 7.274, 10.42], [2.01, 5.199, 12.516], [9.361, 3.34, 5.469], [0.924, 1.578, 5.341], [7.606, 2.42, 8.079], [9.434, 7.773, 7.986], [8.337, 8.736, 5.668], [10.246, 7.738, 9.368], [4.711, 6.505, 7.317], [5.051, 4.644, 10.576], [7.852, 10.403, 7.583], [8.895, 10.264, 12.183], [9.651, 4.77, 6.212], [9.295, 4.494, 7.785], [0.701, 6.451, 9.205], [6.132, 10.405, 5.625], [3.072, 6.178, 5.382], [9.055, 5.223, 12.234], [4.128, 8.732, 5.852], [7.008, 7.414, 7.402], [8.808, 6.131, 5.878], [6.715, 4.896, 8.167], [2.352, 7.602, 7.448], [9.674, 7.757, 12.813], [8.712, 0.802, 5.227], [0.685, 9.046, 9.81], [2.51, 1.845, 7.538], [8.819, 0.854, 9.813], [2.816, 10.369, 14.602], [0.373, 3.833, 10.996], [9.585, 1.795, 23.555], [4.84, 7.024, 19.502], [1.803, 6.938, 19.39], [3.903, 0.6, 17.211], [7.037, 5.603, 16.841], [9.554, 3.546, 21.6], [1.383, 8.899, 16.591], [3.964, 1.718, 19.861], [1.9, 8.781, 23.628], [10.335, 3.701, 17.257], [8.588, 5.163, 19.314], [9.86, 1.969, 14.782], [5.709, 5.284, 22.085], [9.588, 8.788, 23.564], [9.552, 10.535, 21.608], [10.48, 0.733, 17.399], [6.829, 3.537, 21.788], [4.339, 1.788, 23.567], [9.558, 7.046, 21.599], [4.828, 2.587, 15.263], [1.584, 7.04, 21.799], [7.178, 4.074, 18.349], [7.286, 3.063, 16.454], [10.749, 1.804, 20.044], [4.34, 8.779, 23.555], [8.298, 7.037, 23.181], [3.214, 8.292, 19.221], [10.965, 5.292, 22.086], [8.379, 9.268, 14.533], [5.848, 0.238, 14.942], [8.293, 3.541, 23.181], [4.306, 7.017, 21.607], [1.898, 4.234, 16.803], [9.087, 7.09, 19.486], [10.965, 8.787, 22.098], [4.299, 10.54, 21.61], [4.3, 3.528, 21.601], [4.338, 5.275, 23.561], [10.965, 1.789, 22.093], [1.898, 1.79, 23.623], [1.895, 5.289, 23.619], [8.296, 10.539, 23.189], [9.121, 2.147, 16.648], [10.859, 5.588, 19.991], [1.577, 3.539, 21.802], [3.05, 10.535, 23.198], [7.149, 8.785, 23.612], [1.578, 10.536, 21.815], [10.61, 10.508, 19.264], [5.759, 1.542, 16.725], [7.144, 5.288, 23.61], [5.703, 5.082, 19.784], [9.585, 5.296, 23.552], [10.278, 3.658, 19.312], [2.016, 0.28, 16.662], [2.022, 0.002, 18.749], [5.622, 2.829, 18.349], [3.048, 7.031, 23.192], [3.878, 3.639, 19.337], [5.446, 8.848, 20.085], [5.708, 1.789, 22.091], [8.553, 2.639, 18.698], [7.146, 1.794, 23.614], [10.897, 8.483, 19.944], [9.712, 7.305, 17.638], [5.716, 8.783, 22.088], [4.048, 10.344, 19.313], [6.824, 10.538, 21.804], [0.78, 4.395, 14.812], [3.049, 3.535, 23.19], [6.83, 7.033, 21.79], [3.779, 4.202, 17.403], [2.406, 9.682, 11.879], [1.591, 6.228, 17.49], [8.735, 9.45, 19.038], [2.999, 5.341, 15.268], [0.36, 6.784, 14.953], [6.99, 8.515, 16.59], [5.13, 4.745, 15.636], [1.78, 5.95, 14.127], [2.791, 0.504, 9.704], [5.87, 5.487, 13.807], [1.827, 3.576, 18.792], [6.699, 9.244, 14.876], [0.882, 2.701, 14.447], [7.444, 9.802, 17.97], [7.133, 7.374, 18.824], [0.575, 7.382, 16.542], [1.884, 2.57, 12.969], [4.242, 1.374, 13.608], [5.678, 8.122, 14.061], [3.233, 5.678, 19.736], [5.929, 10.542, 18.349], [4.904, 2.185, 11.708], [2.015, 9.197, 13.544]]}, "run_times": ["melt and quench of 2 cells with the learned potential PET-MAD, 64 runs (167 atoms): 2,115 to 6,260 s each on 4 vCPUs (AMD EPYC, Intel Xeon).", "r²SCAN relaxation in VASP, 127 runs (167 atoms): 898 to 16,058 s each on 16 vCPUs (AMD EPYC, Intel Xeon).", "HSE06 single point in VASP, 4 runs (167 atoms): 1,691 to 2,529 s each on 16 vCPUs (AMD EPYC).", "r²SCAN relaxation in VASP, with no result as it passed its time limit: 24,004 s on 16 vCPUs (AMD EPYC)."]}